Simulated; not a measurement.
{"material": "amorphous Y₅₁La₄₀Nb₉ oxide", "family": "amorphous high-κ oxides", "design": {"base": "Y", "second": "La", "second_percent": 40, "third": "Nb", "third_percent": 9, "fourth": null, "fourth_percent": 0, "nitrogen": 0}, "nominal_atomic_percent": {"La": 15.44, "Nb": 3.47, "O": 61.39, "Y": 19.69}, "method": "One cell of this glass, which learned potentials quenched from the melt and DFT then relaxed. One cell's values scatter about the glass's. Springs kept the hot anions from pairing. So fast a quench leaves more disorder than a real glass has, and the composition may really crystallise or unmix. VASP then calculated the cells in r²SCAN+rVV10 at one k-point, without spin. A cell counts as relaxed if no force is over 0.15 eV/Å. A learned potential proposes how the ions follow a strain or a field, and directions in which it slides are pinned. That can leave one cell's modulus a fifth too high. The moduli are Voigt's averages, an upper bound. Neighbours are counted within 1.32 times the cation's usual distance to its three nearest anions, and their means are over the cations. The mean bond length averages each kind of bond's median. The formation energy is from the elements' crystals and molecules, whose runs had their own cutoff and k-meshes, with no correction. The electrons' responses are plain r²SCAN's. The spectrum is of independent electrons on a finer mesh, with the empty bands raised by HSE06's shift. Tauc's line is fitted where α is 30,000 to 200,000 per cm, and no gap is given where it ends well below the cells' lowest transitions. The index is at 633 nm, from ε∞ in a finite field, with that spectrum's dispersion.", "check_against_measurements": {"summary": "Against measurements on dense films and bulk glasses of oxides and oxynitrides, this method's mean error, and its root-mean-square error in a change, were: density 1% low and 5% (45 cases); Young's modulus 18% low and 21% (29 cases); index 1% high and 3% (34 cases); dielectric constant κ 3% low and 37% (76 cases); Tauc gap 13% low and 23% (31 cases, and 1 with no value). Over amorphous materials of all sorts, they were 1% high and 2% for 50 bond lengths, and 1% high and 13% for 53 coordination numbers. No formation energy or thermal conductivity was compared.", "properties": {"density": {"bar": "met", "least_change_taken_as_resolved": "12%"}, "Young's modulus": {"bar": "missed, with an error in a change of 21% (23% among films), against a bar of 11% and 64% for predicting no change", "least_change_taken_as_resolved": "26%"}, "refractive index": {"bar": "missed, with an error in a change of 4.1% among films, against a bar of 3.5% and 19% for predicting no change", "least_change_taken_as_resolved": "7%"}, "dielectric constant κ": {"bar": "missed, with an error in a change of 37% (45% among films), against a bar of 15% and 90% for predicting no change", "least_change_taken_as_resolved": "57%"}, "Tauc gap": {"bar": "missed, with an error in a change of 23%, against a bar of 9% and 39% for predicting no change", "least_change_taken_as_resolved": "26%"}, "mean bond length": {"bar": "missed, with an error in a change of 2.7% among films, against a bar of 2% and 22% for predicting no change", "least_change_taken_as_resolved": "4%"}, "mean coordination number": {"bar": "missed, with an error in a change of 13% (15% among films), against a bar of 10% and 69% for predicting no change", "least_change_taken_as_resolved": "17%"}}}, "known_limit": "In the comparison with measurements, five of nine films with much La or Zr had a calculated κ of 1.6 to 1.8 times the measured one, though two of LaLuO₃ had a third too little. So a rise in κ that comes from adding either may not be real.", "atoms_in_the_cell": {"La": 15, "Nb": 4, "O": 61, "Y": 19}, "density_g_per_cm3": 5.731, "youngs_modulus_gpa": 95.247, "mean_coordination": 6.447, "mean_bond_length_angstrom": 2.341, "formation_energy_ev_per_atom": -3.664, "static_dielectric_constant": 24.482, "refractive_index": 2.077, "tauc_gap_ev": 4.708, "bulk_modulus_gpa": 96.132, "shear_modulus_gpa": 35.677, "electronic_dielectric_constant": 4.173, "hse06_gap_between_levels_at_gamma_ev": 4.558, "failures": [], "structure_from_the_learned_potential": {"cubic_cell_side_angstrom": 11.403, "positions_angstrom": {"La": [[6.938, 7.19, 2.998], [10.245, 0.699, 3.909], [9.224, 4.638, 1.288], [6.352, 6.989, 10.204], [5.658, 2.577, 9.182], [5.237, 8.346, 6.376], [0.547, 6.567, 11.316], [1.976, 7.322, 3.855], [7.471, 10.617, 8.938], [1.203, 3.503, 2.713], [6.849, 0.794, 0.777], [3.695, 11.331, 7.949], [4.415, 5.213, 4.615], [10.774, 1.029, 7.428], [1.94, 8.001, 7.602]], "Nb": [[4.656, 1.64, 4.318], [10.148, 7.118, 3.348], [6.085, 4.051, 0.82], [7.503, 1.765, 6.473]], "O": [[5.168, 0.364, 2.699], [0.612, 3.498, 5.089], [6.805, 3.435, 6.941], [5.814, 0.463, 10.073], [4.94, 9.342, 8.767], [7.937, 8.735, 10.304], [7.318, 3.406, 10.409], [4.884, 7.945, 0.423], [0.004, 8.528, 3.091], [1.019, 0.373, 3.183], [8.656, 0.065, 10.946], [8.531, 1.686, 8.137], [11.053, 10.643, 0.669], [6.914, 9.569, 1.856], [4.098, 3.026, 5.563], [2.125, 7.858, 1.153], [2.023, 10.015, 9.176], [5.321, 6.1, 8.146], [6.57, 1.632, 4.607], [2.706, 9.522, 3.552], [3.363, 2.338, 3.083], [4.029, 0.3, 5.316], [5.845, 9.199, 4.343], [9.167, 7.414, 1.671], [11.213, 5.695, 2.122], [3.227, 10.53, 0.8], [10.302, 2.816, 2.649], [0.093, 3.26, 8.043], [10.388, 3.422, 10.991], [1.409, 2.027, 0.689], [4.919, 5.063, 10.904], [8.76, 5.525, 3.506], [9.242, 2.146, 5.56], [11.019, 7.754, 7.301], [9.291, 4.784, 6.781], [3.364, 7.062, 5.721], [3.176, 2.96, 8.839], [8.105, 5.829, 9.146], [4.472, 7.208, 2.986], [11.09, 6.244, 4.827], [2.084, 5.307, 7.41], [8.767, 0.052, 2.339], [7.446, 2.982, 1.618], [3.032, 9.661, 6.564], [2.59, 5.295, 3.012], [11.178, 10.683, 5.643], [6.097, 0.771, 7.348], [6.272, 6.387, 5.193], [8.256, 11.069, 5.741], [7.149, 5.7, 0.825], [9.857, 10.203, 8.294], [2.603, 7.232, 9.692], [5.171, 4.635, 2.333], [1.782, 0.964, 6.878], [7.866, 8.06, 7.323], [2.094, 4.83, 11.073], [10.785, 5.743, 9.311], [11.351, 1.069, 9.812], [10.675, 8.393, 10.655], [5.001, 2.442, 0.326], [8.876, 8.256, 4.262]], "Y": [[11.318, 5.489, 7.175], [9.471, 7.603, 9.005], [3.529, 9.037, 10.538], [9.211, 3.903, 9.135], [11.395, 10.302, 9.884], [10.404, 1.314, 0.471], [7.298, 5.766, 7.038], [1.293, 9.943, 1.874], [1.104, 3.045, 10.101], [9.887, 4.101, 4.739], [4.599, 9.348, 2.357], [3.694, 6.144, 1.18], [3.454, 5.27, 9.161], [3.388, 1.263, 1.199], [9.534, 9.228, 6.216], [8.98, 9.461, 0.752], [7.123, 10.806, 3.833], [2.105, 3.124, 6.737], [1.904, 10.932, 5.069]]}}, "structure_relaxed_by_dft": {"cubic_cell_side_angstrom": 11.405, "positions_angstrom": {"La": [[6.934, 7.179, 2.971], [10.242, 0.708, 3.894], [9.242, 4.67, 1.305], [6.337, 6.999, 10.17], [5.642, 2.562, 9.183], [5.237, 8.317, 6.367], [0.557, 6.576, 11.331], [1.97, 7.316, 3.835], [7.461, 10.612, 8.94], [1.21, 3.508, 2.69], [6.821, 0.778, 0.783], [3.708, 11.322, 7.934], [4.429, 5.196, 4.593], [10.765, 1.034, 7.439], [1.962, 7.991, 7.625]], "Nb": [[4.66, 1.641, 4.324], [10.142, 7.148, 3.355], [6.12, 4.054, 0.792], [7.513, 1.734, 6.481]], "O": [[5.185, 0.36, 2.698], [0.621, 3.55, 5.101], [6.825, 3.42, 6.968], [5.737, 0.423, 10.095], [4.961, 9.302, 8.75], [7.94, 8.725, 10.316], [7.299, 3.424, 10.383], [4.9, 7.941, 0.423], [11.401, 8.555, 3.076], [1.013, 0.391, 3.184], [8.63, 0.062, 10.947], [8.53, 1.667, 8.154], [11.043, 10.661, 0.664], [6.922, 9.535, 1.876], [4.093, 3.019, 5.574], [2.131, 7.876, 1.148], [2.042, 10.023, 9.197], [5.309, 6.087, 8.122], [6.574, 1.635, 4.629], [2.69, 9.528, 3.553], [3.367, 2.332, 3.078], [4.026, 0.292, 5.308], [5.828, 9.208, 4.356], [9.185, 7.395, 1.653], [11.246, 5.712, 2.149], [3.232, 10.534, 0.815], [10.3, 2.844, 2.677], [0.086, 3.259, 8.048], [10.374, 3.432, 10.999], [1.408, 2.029, 0.688], [4.923, 5.062, 10.888], [8.762, 5.544, 3.521], [9.261, 2.147, 5.575], [11.041, 7.771, 7.314], [9.299, 4.787, 6.788], [3.34, 7.029, 5.713], [3.167, 2.947, 8.85], [8.1, 5.834, 9.133], [4.459, 7.219, 2.987], [11.074, 6.295, 4.846], [2.074, 5.298, 7.447], [8.763, 0.038, 2.338], [7.482, 2.968, 1.574], [3.026, 9.655, 6.556], [2.617, 5.286, 2.989], [11.163, 10.699, 5.637], [6.087, 0.748, 7.355], [6.282, 6.377, 5.186], [8.239, 11.084, 5.781], [7.172, 5.713, 0.787], [9.86, 10.199, 8.302], [2.644, 7.228, 9.72], [5.242, 4.666, 2.329], [1.776, 0.969, 6.869], [7.872, 8.068, 7.32], [2.093, 4.83, 11.098], [10.785, 5.746, 9.32], [11.34, 1.071, 9.822], [10.701, 8.397, 10.652], [5.003, 2.464, 0.334], [8.872, 8.32, 4.235]], "Y": [[11.32, 5.492, 7.175], [9.476, 7.603, 9.007], [3.555, 9.059, 10.549], [9.201, 3.904, 9.127], [0.0, 10.305, 9.888], [10.365, 1.317, 0.456], [7.297, 5.742, 7.031], [1.29, 9.96, 1.872], [1.094, 3.048, 10.11], [9.894, 4.106, 4.738], [4.593, 9.357, 2.373], [3.709, 6.145, 1.165], [3.455, 5.257, 9.169], [3.39, 1.269, 1.188], [9.547, 9.225, 6.22], [8.976, 9.457, 0.762], [7.129, 10.784, 3.855], [2.103, 3.127, 6.744], [1.892, 10.941, 5.072]]}}, "run_times": ["melt and quench on the learned potential PET-MAD-S 1.6 (with VASP's single points, to correct its pressure), 6 runs (98 to 99 atoms): 4,342 to 7,647 s each on 4 vCPUs (AMD EPYC, Intel Xeon).", "r²SCAN+rVV10 relaxation in VASP, 6 runs (98 to 99 atoms): 472 to 1,072 s each on 16 vCPUs (AMD EPYC).", "r²SCAN response to a field in VASP, 4 runs (98 to 99 atoms): 4,405 to 5,550 s each on 16 vCPUs (AMD EPYC).", "r²SCAN response to a field in VASP (again, by damped steps, as the Born charges had missed their sum rule) (99 atoms): 5,029 s on 16 vCPUs (AMD EPYC).", "r²SCAN+rVV10 force constants in VASP, 4 runs (98 to 99 atoms): 792 to 1,850 s each on 16 vCPUs (AMD EPYC).", "r²SCAN+rVV10 elastic constants in VASP, 6 runs (98 to 99 atoms): 1,359 to 2,633 s each on 16 vCPUs (AMD EPYC, Intel Xeon).", "HSE06 levels in VASP, 4 runs (98 to 99 atoms): 451 to 754 s each on 16 vCPUs (AMD EPYC, Intel Xeon).", "r²SCAN optical spectrum in VASP, 4 runs (98 to 99 atoms): 1,222 to 1,973 s each on 16 vCPUs (AMD EPYC, Intel Xeon)."]}